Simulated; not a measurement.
{"formula": "NbNi6Al", "space_group": "P-6m2", "property": "orbital make-up of the electronic states", "method": {"name": "r²SCAN, with Löwdin's projections of the states", "program": "our DFT code", "known_error": "In our tests on 61 crystals, our DFT code and VASP agreed within 0.05 eV on a centre and 1 point on a share nine times in ten, but another choice of orbitals often changes a share by 10 to 60% of itself, and typically moves a centre by 0.1 eV, or by 0.3 for an early metal's d and 0.7 for a metal's p."}, "notes": ["Our DFT code projects the states on free atoms' orbitals, made orthogonal by Löwdin's method, and our own script averages over energy, so counts and shares are approximate.", "A shell's centre is the mean energy of the middle 80% of its filled states, over all its element's atoms, and its marks are the means around their 10% and 90% points. Its count includes its share of the bonds, so a formally empty shell has one too.", "Energies are from the Fermi level, and states are counted down to −12 eV, or −17 for Nb 4d and Al 3p. A shell may have gaps between its marks, so its centre is a mean and needn't be a level. Weight in a distant band can pull a mark far out, and the centre too.", "Densities of states are of both spins, and are converged to about 5%, except beside narrow peaks and in dips. Those at the Fermi level are averaged over about 0.1 eV, so beside a steep edge they take in its tail.", "The rest of the states lies in shells that aren't named, such as most elements' outer s, or in no orbital, as between the atoms. Most metals' empty p shells aren't projected on, so their neighbours' counts and shares take in part of that weight."], "values": {"filled_shells": {"Nb 4d": {"electrons_per_atom": 4.4, "centre_eV": -3.37, "lower_mark_eV": -5.3, "upper_mark_eV": -0.9}, "Ni 3d": {"electrons_per_atom": 8.8, "centre_eV": -2.09, "lower_mark_eV": -3.9, "upper_mark_eV": -0.7}, "Al 3p": {"electrons_per_atom": 2.5, "centre_eV": -4.15, "lower_mark_eV": -6.5, "upper_mark_eV": -1.4}}, "states_at_the_fermi_level_per_eV_per_atom": 0.31, "mean_states_per_eV_per_atom_in_ranges_from_the_fermi_level": {"−1.5 to 0 eV": 1.69, "−0.3 to 0 eV": 0.72, "0 to 0.3 eV": 0.31, "0 to 1.5 eV": 0.54}, "shares_at_the_fermi_level_percent": {"Ni 3d": 63, "Nb 4d": 15, "Al 3p": 8, "the rest": 14}, "states_at_the_fermi_level_per_eV_per_atom_of_its_element": {"Nb 4d": 0.37, "Ni 3d": 0.26, "Al 3p": 0.19}}, "structure": {"cell": {"a": 5.07, "c": 4.133}, "sites": [["Nb", "1a", 0, 0, 0], ["Ni", "3j", 0.5036, 0.4964, 0], ["Ni", "3k", 0.8273, 0.1727, 0.5], ["Al", "1d", "1/3", "2/3", 0.5]], "relaxed_in": "r²SCAN", "starting_structure": "a calculated one from the Alexandria database"}, "ground_state": {"method": "r²SCAN", "program": "our DFT code", "energy_above_hull_meV_per_atom": 52, "magnetic_order": "none"}, "notes_on_the_results": {"notes": ["Within 1.5 eV of the Fermi level the density of states, per eV and atom and averaged over about 0.1 eV, is highest (2.64) at −1.00 eV. Within 1.5 eV of the Fermi level it is lowest (0.28) at +0.05 eV.", "The remaining notes are on the crystal's structure and ground state.", "The crystal lies 52 meV per atom above another structure of this formula, one from Alexandria in space group P4/mmm."]}, "run_times": {"this_property": ["Our DFT code, r²SCAN single point with density of states (8 atoms, 576 k-points, 3,600-point k-mesh for the density of states): 73 s on 4 vCPUs (AMD EPYC)."]}}